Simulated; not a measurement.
{"formula": "La2Ga2Sn", "space_group": "P4/mbm", "property": "plasma frequency and Fermi velocity", "method": {"name": "r²SCAN", "program": "The DFT code and BoltzTraP2 26.3.1", "known_error": "In our tests on 28 metals, its plasma frequencies missed the measured ones by 13% in the median and were mostly too high, most of all in the magnets Fe and FeSn, at 1.7 and 2.6 times the measured."}, "notes": ["BoltzTraP2 interpolated the bands from 532 irreducible k-points. The sums over the Fermi surface are at 300 K, without spin–orbit coupling. The plasma frequency is Drude's, unscreened. All electrons are taken to have one mean free path λ, which isn't calculated. Correlations that make electrons heavier are left out."], "values": {"plasma_frequency_eV": 2.37, "rms_fermi_velocity_1e5_m_per_s": 3.82, "resistivity_times_mean_free_path_1e-16_ohm_m2": 39.4, "lowest_plasma_frequency_eV": 1.8, "highest_plasma_frequency_eV": 2.61, "resistivity_times_mean_free_path_along_best_axis_1e-16_ohm_m2": 35.4, "resistivity_times_mean_free_path_along_worst_axis_1e-16_ohm_m2": 50.9}, "structure": {"cell": {"a": 7.487, "c": 4.709}, "sites": [["La", "4g", 0.1742, 0.6742, 0], ["Ga", "4h", 0.379, 0.879, 0.5], ["Sn", "2b", 0, 0, 0.5]], "relaxed_in": "r²SCAN", "starting_structure": "a calculated one from the Alexandria database"}, "ground_state": {"method": "r²SCAN", "program": "dft", "energy_above_hull_meV_per_atom": 99, "magnetic_order": "none"}, "notes_on_the_results": {"notes": ["The plasma frequency is 2.61 eV in the ab plane and 1.80 along c, with a root mean square of 2.37. On their own k-mesh, these sums have 0.39 states per eV and atom at the Fermi level.", "The resistivity times λ is 35.4 × 10⁻¹⁶ Ω m² in the ab plane and 50.9 along c, with a harmonic mean of 39.4."]}, "run_times": {"this_property": ["r²SCAN single point with band energies (10 atoms, 160 k-points, bands at 42 k-points): 32 s on 4 vCPUs (Intel Xeon).", "r²SCAN single point with band energies, 6 runs (10 atoms, 160 k-points): from 17 s (bands at 210 k-points) to 33 s (bands at 532 k-points) on 16 vCPUs (Intel Xeon), summing to 2.8 min.", "BoltzTraP2, band interpolation and Boltzmann transport, 4 runs (10 atoms): from 2 s (6 bands, 42 irreducible k-points) to 5 s (7 bands, 532 irreducible k-points) on 4 vCPUs (AMD EPYC), summing to 13 s.", "Together these used 47 vCPU-minutes."]}}